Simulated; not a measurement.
{"formula": "Cr4ZnAlC2", "space_group": "P-6m2", "property": "relaxed structure and formation energy", "method": {"name": "r²SCAN", "program": "dft", "known_error": "On magnetic metals in our tests, it missed measured formation enthalpies by 0.08 eV per atom and volumes by 2% on average. Its competing phases and elements may have used any of our builds. Put on one zero, their energies agreed within 0.13 meV per atom in nine of ten, but about one magnetic run in fifty ended in another state."}, "notes": ["A learned potential took the relaxation's first steps, and DFT finished it. No distortion of lower symmetry was looked for, except any that an order of spins or orbitals brings, so the crystal may be unstable against one.", "The hull is built from a list of measured and predicted phases of these elements, in the same method. Most of those were relaxed by a learned potential and then loosely by DFT, which in a few left the potential's cell as it was.", "In our tests the cohesive energies of 22 transition metals missed by 0.4 eV per atom on average, and a compound carries its elements' errors in proportion.", "The states at the Fermi level are averaged over about 0.1 eV.", "A label such as Cr1 counts that element's sites, in the structure's order.", "Our list of phases has no other structure of this formula, so none was compared.", "r²SCAN puts the magnetic metals Cr, Fe and Co too low in energy beside many of their compounds, so one that has been made can seem unstable, most of all where that element is among its competing phases. In our tests, the formation energies of CoSb, Co₂P, Zr₂Co, HfCo₂, FeGe, FeSi and Cr₃Si lay about 0.1 to 0.2 eV per atom above measured ones, but those of Pt's alloys with Cr or Fe (CrPt₃, FePt, FePt₃ and Fe₃Pt) lay about as far below.", "r²SCAN can give a metal moments that are too large, or that the real one lacks, and can choose the wrong order."], "caution": "Some of these results are doubtful; see the notes after them.", "values": {"formation_energy_eV_per_atom": -0.051, "energy_above_hull_meV_per_atom": 38, "cohesive_energy_eV_per_atom": 4.33, "band_gap_eV": 0.0, "states_at_fermi_level_per_eV_per_atom": 0.49, "unenhanced_sommerfeld_coefficient_mJ_per_K2_per_mol_of_atoms": 1.14, "density_g_per_cm3": 5.97, "volume_Å3_per_atom": 11.28, "magnetic_order": "antiferromagnetic", "kind_of_order_is_decided_in_this_method": true, "net_moment_μB_per_formula_unit": 0.0, "dimensions_of_bonding": 3, "is_polar": false, "nearest_neighbours_Å": {"Cr–C": 1.97, "Cr–Al": 2.67, "Cr–Zn": 2.68}, "neighbours": {"Cr1": "3 C at 1.98 Å, 3 Al at 2.67 Å and 9 Cr (3 at 2.74 and 6 at 2.85 Å)", "Cr2": "3 C at 1.97 Å, 3 Zn at 2.68 Å and 9 Cr (3 at 2.74 and 6 at 2.85 Å)", "Zn": "6 Cr at 2.68 Å and 6 Zn at 2.85 Å [anticuboctahedron]", "Al": "6 Cr at 2.67 Å and 6 Al at 2.85 Å [anticuboctahedron]", "C": "6 Cr (3 at 1.97 and 3 at 1.98 Å) [CCr₆ octahedron]"}, "lowest_mixture_of_other_formulas": [{"formula": "Cr4Al", "space_group": "I4/m", "share_of_atoms": 0.521, "formation_energy_eV_per_atom": -0.113, "structure_is_from": "Alexandria"}, {"formula": "C", "share_of_atoms": 0.25}, {"formula": "CrZn2", "space_group": "P6_3/mmc", "share_of_atoms": 0.188, "formation_energy_eV_per_atom": -0.114, "structure_is_by_analogy": true}, {"formula": "CrAl", "space_group": "Pm-3m", "share_of_atoms": 0.042, "formation_energy_eV_per_atom": -0.232, "structure_is_by_analogy": true}], "energy_above_that_mixture_meV_per_atom": 38}, "structure": {"cell": {"a": 2.849, "c": 12.833}, "sites": [["Cr", "2g", 0, 0, 0.3361], ["Cr", "2h", "1/3", "2/3", 0.1653], ["Zn", "1a", 0, 0, 0], ["Al", "1d", "1/3", "2/3", 0.5], ["C", "2i", "2/3", "1/3", 0.2503]], "relaxed_in": "r²SCAN", "before_relaxation": {"source": "a calculated one, made by putting other elements into a structure from the Materials Project or the Crystallography Open Database and relaxing it with the learned potential PET-OMat", "space_group": "P-6m2", "cell": {"a": 2.84, "c": 12.714}, "sites": [["Cr", "2g", 0, 0, 0.335], ["Cr", "2h", "1/3", "2/3", 0.1674], ["Zn", "1a", 0, 0, 0], ["Al", "1d", "1/3", "2/3", 0.5], ["C", "2i", "2/3", "1/3", 0.2493]]}}, "notes_on_the_results": {"notes": ["Through its 3 C, each Cr shares edges with 3 Cr, and corners with 9 Cr (Cr–C–Cr 92 to 180°). That count leaves out Zn and Al.", "The formation energy is relative to antiferromagnetic bcc Cr, hcp Zn, fcc Al and graphite.", "In its magnetic order, a distortion strains the crystal by up to 0.4% and shifts atoms by up to 0.04 Å, which is averaged out in the structure that is given."]}, "run_times": {"relaxation_and_ground_state": ["r²SCAN single point, 15 runs (8 atoms): from 6 s (128 k-points, spin-polarised) to 31 s (588 k-points, spin-polarised, light settings) on 4 vCPUs (AMD EPYC), summing to 4.0 min.", "r²SCAN single point, 15 runs (16 atoms, spin-polarised): from 9 s (392 k-points, light settings) to 33 s (480 k-points) on 16 vCPUs (AMD EPYC), summing to 4.0 min.", "r²SCAN relaxation, 6 runs (spin-polarised): from 11 s (8 atoms, 507 k-points, 5 steps) to 42 s (16 atoms, 240 k-points, 7 steps) on 16 vCPUs (AMD EPYC), summing to 2.4 min.", "r²SCAN single point (8 atoms, 588 k-points, spin-polarised, light settings): 3.6 min on 4 vCPUs (AMD EPYC).", "r²SCAN single point with band energies (16 atoms, 480 k-points, bands at 240 k-points, spin-polarised): 59 s on 16 vCPUs (AMD EPYC).", "Together these used 2.5 vCPU-hours."]}}